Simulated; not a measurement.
{"formula": "ScAg", "space_group": "Pm-3m", "property": "relaxed structure and ground state", "method": {"name": "vdW-DF3-opt2", "program": "VASP 6.6.1", "in_general": "The crystal is relaxed with density functional theory in VASP, a plane-wave PAW code, using vdW-DF3-opt2, a nonlocal van der Waals functional, with spin. DFT starts from a learned potential's guess (PET-MAD or PET-OMat) where that lies near the starting structure, and from the starting structure too where the guess goes far. A few collinear magnetic orders are tried wherever a moment survives, and the relaxation keeps the starting symmetry unless such an order lowers it. All this is at 0 K, for perfectly ordered crystals, without zero-point energy, spin–orbit coupling or a Hubbard U. VASP gives the energies, forces and stresses, and our own optimiser moves the atoms and the cell, with the stress corrected for the finite cutoff."}, "values": {"volume_Å3_per_atom": 19.63, "density_g_per_cm3": 6.46, "formation_energy_eV_per_atom": -0.314, "band_gap_eV": 0.0, "magnetic_order": "none"}, "structure": {"cell": {"a": 3.399}, "sites": [["Sc", "1a", 0, 0, 0], ["Ag", "1b", 0.5, 0.5, 0.5]], "relaxed_in": "vdW-DF3-opt2", "starting_structure": "a measured one from the Crystallography Open Database", "before_relaxation": {"space_group": "Pm-3m", "cell": {"a": 3.412}, "sites": [["Sc", "1a", 0, 0, 0], ["Ag", "1b", 0.5, 0.5, 0.5]]}}, "measured": ["Measured at an unlisted temperature: a = 3.412 Å (Transactions of the Metallurgical Society of AIME 224, 1082, 1962; COD 1509537). The relaxed volume is 1.1% smaller."], "notes_on_the_results": {"notes": ["Relaxed ScAg: space group Pm-3m, 2 atoms in the primitive cell, 19.63 Å³ per atom, 6.46 g/cm³", "Neighbours: Sc has 8 Ag at 2.94 Å and 6 Sc at 3.40 Å. Ag has 8 Sc at 2.94 Å and 6 Ag at 3.40 Å.", "Formation energy: −0.314 eV per atom, from hcp Sc (space group P6_3/mmc) and fcc Ag (space group Fm-3m).", "Magnetism: no moments. No lower state came from starting with parallel spins.", "Band gap (vdW-DF3-opt2): none, so it is a metal. The density of states at the Fermi level, averaged over about 0.1 eV, is 0.75 per eV per atom."]}, "run_times": {"this_calculation": ["VASP, vdW-DF3-opt2 single point, 3 runs (2 atoms, light settings): from 15 s (11×11×11 k-mesh, spin-polarised) to 17 s (108 k-points, spin-polarised) on 16 vCPUs (AMD EPYC), summing to 47 s.", "The learned potential PET-OMat, finite-difference Hessian to precondition DFT's relaxation, 2 runs (2 atoms): 6 to 7 s each on 4 vCPUs (Intel Xeon).", "VASP, vdW-DF3-opt2 relaxation, 2 runs (2 atoms, 3 steps): 38 s (1,024 k-points) and 58 s (2,916 k-points) on 16 vCPUs (AMD EPYC).", "VASP, vdW-DF3-opt2 single point with band energies (2 atoms, 1,024 k-points, bands at 118 k-points): 24 s on 16 vCPUs (Intel Xeon).", "Together these used 45 vCPU-minutes."]}}